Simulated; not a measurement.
{"material": "amorphous SiO₂/largely crystalline HfO₂ with an oxide layer of 75% Sn and 25% Ag", "family": "dipole layers between amorphous silica and largely crystalline hafnia", "design": {"dopant": "Sn", "codopant": "Ag", "share": 25}, "added_cations_1e14_per_cm2": {"Ag": 1.81, "Sn": 5.44}, "method": "Learned potentials made this structure. NEP89 quenched the two films, and PET-MAD relaxed them, and then, with every mass set to 25 u, melted the middle of the stack at 5000 K, held it at 3200 K for 4.5 ps, cooled it to 1400 K in 9 ps and then to 100 K, and relaxed it. r²SCAN at 500 eV (PAW, Γ point, dipole correction) then relaxed it for up to 12 steps, towards 0.12 eV/Å. Atoms tagged 0 stayed where the potentials put them, and those tagged 2 moved as one body. The undoped stacks' and crystalline oxides' values were calculated beforehand in the DFT code, with the same PAW files. A threshold shift is the vacuum step of a blank, which is the same stack with a layer of HfO₂, less this stack's.", "check_against_measurements": "This method missed its check: for six elements, differences between mean shifts were 0.32 V off, where 0.25 was allowed and predicting no change gives 0.44. That supports a large change's direction, and not its size. The other quantities are unchecked. No measured shift was compared for Ag. No measured shift was compared for Sn.", "limits": "There is no silicon channel, gate metal or fixed charge, and the layer was put at the interface by hand. The potentials have no explicit long-range electrostatics. PET-MAD's energies favour large dipoles more than r²SCAN's do, so it probably exaggerates differences between layers. The slab's free faces can set its gap. The melt's height is fixed by an assumed volume for each oxide, which the added thickness mostly repeats.", "note": "This is one small glass. Its step scatters from glass to glass by 0.6 to 1.2 V, depending on the layer, so only the mean of many is a prediction. A state's shares are as the DFT code divides it among the atoms, and another division would give other shares.", "zero_of_the_shifts": "The blank only adds HfO₂ to HfO₂, which should shift nothing, yet its vacuum step lies 0.26 ± 0.05 V from that of the stack with no layer, for an unknown cause. So the zero of these shifts is unsure by about that much, and those from the blank were mostly more negative than the measured ones. This layer's mean shift is negative from the blank and positive from the stack with no layer, so the calculation doesn't show which way it moves a threshold.", "threshold_shift_of_all_cells_V": {"mean": -0.268, "standard_error": 0.071, "cells": 116, "mean_from_the_stack_with_no_layer": 0.018}, "r2SCAN": {"vacuum_step_hafnia_less_silica_eV": -1.04, "slab_gap_eV": 1.139, "highest_filled_state_shares": {"O": 0.32, "Si": 0.01, "Hf": 0.01, "Ag": 0.65, "Sn": 0.01}, "lowest_empty_state_shares": {"O": 0.52, "Si": 0.04, "Hf": 0.05, "Ag": 0.02, "Sn": 0.37}, "threshold_shift_V": 0.09, "largest_force_left_eV_per_angstrom": 0.065, "dopants": {"Ag": {"effective_coordination_number": 3.47, "oxygen_bond_angstrom": 2.277, "share_of_its_oxygens_on_Si": 0.67, "share_of_its_oxygens_on_Hf": 0.17}, "Sn": {"effective_coordination_number": 5.06, "oxygen_bond_angstrom": 2.036, "share_of_its_oxygens_on_Si": 0.44, "share_of_its_oxygens_on_Hf": 0.59}}, "Si_O_Si_bridges": 40, "oxygens_on_one_Si": 16, "O_O_bonds": 0}, "structure_from_the_learned_potentials": {"cell_angstrom": [10.5, 10.5, 29.0], "elements": "O O O O Si O O Si O O O Si O O Si O O Si O O O O O O O O O O Si O Si O Si O O Si O Si O O O O Si O Si O O Si O O Si Si Si O O Si O O O O O Si Si O Si Si O Si Si Si O O O O O O O O O O Hf Hf Hf Hf Hf O Hf O O Hf Hf O O O O O O O O Hf O O O Hf Hf O Hf O O Hf Hf O Hf O O Hf O O O O O O Hf O O Hf Hf Hf O O Hf Hf Hf O Hf O O O O O O O O O O Ag Sn O O O O O O O O Sn O Sn O Sn Ag O O Sn Sn", "tags": "010000101011000010001100101101100111011101101010101010001111111000110110212121212221211122121222221122121221111222212111122112112111222211111221111111111111111111111", "positions_angstrom": [[1.927, 1.31, 7.7], [9.96, 6.835, 12.179], [3.949, 4.829, 5.929], [0.362, 1.265, 5.579], [1.901, 1.433, 6.067], [4.692, 8.739, 5.444], [6.723, 9.418, 17.024], [2.369, 4.428, 6.058], [9.364, 4.28, 11.309], [0.579, 6.617, 7.502], [7.72, 8.951, 9.932], [6.184, 5.073, 12.102], [9.398, 4.539, 7.28], [5.057, 4.369, 8.129], [8.849, 8.543, 6.124], [2.846, 0.21, 5.552], [3.81, 3.764, 12.011], [0.757, 1.27, 8.816], [10.086, 7.746, 5.403], [2.122, 8.178, 5.924], [0.555, 4.469, 14.703], [7.01, 6.599, 15.281], [7.41, 8.107, 5.491], [7.438, 3.297, 8.505], [5.36, 2.602, 10.191], [5.612, 6.641, 6.738], [4.563, 8.081, 9.737], [2.098, 8.46, 10.782], [5.364, 5.053, 6.698], [9.576, 7.079, 15.343], [4.992, 2.687, 11.8], [6.166, 9.104, 7.563], [8.04, 3.655, 7.028], [1.314, 8.251, 14.716], [0.452, 2.591, 9.721], [8.836, 7.999, 9.292], [9.86, 1.13, 8.012], [3.54, 2.62, 17.263], [4.578, 1.237, 12.401], [3.349, 6.003, 15.58], [2.357, 2.89, 5.505], [8.572, 6.525, 9.936], [8.358, 6.115, 15.962], [6.804, 4.389, 6.217], [2.788, 5.012, 11.913], [1.598, 4.3, 7.514], [5.138, 6.002, 12.86], [5.981, 8.136, 6.255], [7.657, 5.753, 12.402], [1.528, 5.65, 5.304], [6.887, 10.118, 10.648], [9.491, 1.085, 6.424], [6.053, 3.805, 9.317], [8.904, 10.156, 5.973], [3.611, 9.394, 7.75], [0.962, 7.053, 5.985], [1.482, 4.135, 11.586], [10.284, 8.481, 9.738], [0.336, 5.183, 9.584], [1.111, 0.181, 9.932], [6.221, 4.99, 10.431], [8.921, 5.856, 11.396], [3.516, 7.713, 10.918], [8.875, 8.168, 7.698], [4.966, 9.235, 8.642], [0.256, 5.11, 8.018], [3.282, 6.118, 10.799], [0.286, 3.919, 10.597], [3.306, 9.262, 6.151], [0.758, 9.303, 10.671], [5.595, 10.377, 9.672], [8.444, 2.309, 6.204], [2.597, 6.546, 23.634], [2.327, 7.86, 19.773], [2.593, 1.297, 23.637], [2.61, 0.083, 20.107], [6.095, 8.986, 23.693], [6.017, 5.329, 20.125], [4.342, 1.337, 21.683], [2.434, 2.986, 16.187], [9.596, 5.175, 22.163], [4.345, 2.59, 23.267], [0.846, 7.839, 23.264], [8.042, 0.386, 16.009], [7.844, 7.839, 23.264], [9.573, 1.999, 16.383], [1.002, 6.138, 19.296], [9.481, 2.372, 19.462], [7.844, 1.339, 21.682], [0.845, 2.589, 23.265], [0.974, 9.49, 19.5], [2.596, 8.987, 23.696], [8.654, 4.48, 15.876], [0.847, 4.06, 21.876], [0.841, 1.338, 21.681], [2.596, 3.738, 23.694], [9.594, 6.543, 23.635], [7.842, 6.589, 21.68], [5.997, 0.212, 15.025], [4.325, 0.941, 19.505], [6.093, 6.546, 23.634], [9.595, 3.735, 23.688], [9.151, 9.541, 17.099], [2.598, 10.425, 22.168], [0.265, 8.261, 16.814], [6.095, 1.297, 23.637], [6.095, 5.176, 22.164], [4.438, 9.408, 18.565], [6.843, 7.904, 19.425], [7.789, 6.029, 19.404], [9.496, 3.426, 17.867], [7.845, 9.312, 21.877], [6.095, 10.426, 22.167], [9.596, 8.983, 23.688], [6.096, 3.737, 23.691], [7.507, 2.155, 19.694], [4.343, 6.587, 21.678], [4.284, 1.142, 17.218], [7.586, 1.092, 17.954], [1.385, 6.641, 17.26], [4.383, 6.326, 18.411], [4.345, 4.06, 21.877], [4.345, 7.838, 23.265], [3.121, 2.562, 18.857], [7.706, 4.022, 18.652], [7.846, 2.59, 23.265], [7.824, 9.55, 18.839], [4.891, 9.815, 16.611], [4.345, 9.31, 21.878], [2.66, 5.109, 20.042], [9.046, 0.69, 12.744], [4.35, 7.696, 19.682], [9.597, 10.425, 22.165], [0.849, 9.312, 21.878], [2.596, 5.175, 22.164], [7.845, 4.062, 21.876], [5.522, 2.684, 19.7], [8.436, 6.432, 17.554], [10.38, 7.861, 18.852], [9.511, 10.089, 19.97], [6.47, 9.492, 12.133], [9.595, 1.293, 23.637], [0.844, 6.586, 21.68], [4.086, 8.979, 14.902], [0.016, 9.629, 12.123], [6.777, 7.715, 13.46], [10.134, 8.123, 13.632], [6.303, 0.192, 19.996], [2.244, 5.954, 13.102], [6.23, 3.471, 12.542], [4.622, 3.833, 17.311], [0.714, 4.43, 17.944], [10.308, 2.124, 13.002], [3.92, 8.378, 12.437], [1.391, 9.674, 17.59], [4.423, 4.397, 19.266], [9.658, 5.453, 20.005], [1.761, 4.921, 16.163], [7.889, 0.81, 11.105], [9.666, 3.09, 14.647], [5.509, 5.288, 15.975], [8.134, 1.666, 14.302], [8.99, 9.715, 14.25], [3.148, 7.32, 14.13], [5.022, 10.077, 13.354]]}, "structure_after_r2SCAN": {"cell_angstrom": [10.5, 10.5, 29.0], "elements": "O O O O Si O O Si O O O Si O O Si O O Si O O O O O O O O O O Si O Si O Si O O Si O Si O O O O Si O Si O O Si O O Si Si Si O O Si O O O O O Si Si O Si Si O Si Si Si O O O O O O O O O O Hf Hf Hf Hf Hf O Hf O O Hf Hf O O O O O O O O Hf O O O Hf Hf O Hf O O Hf Hf O Hf O O Hf O O O O O O Hf O O Hf Hf Hf O O Hf Hf Hf O Hf O O O O O O O O O O Ag Sn O O O O O O O O Sn O Sn O Sn Ag O O Sn Sn", "tags": "010000101011000010001100101101100111011101101010101010001111111000110110212121212221211122121222221122121221111222212111122112112111222211111221111111111111111111111", "positions_angstrom": [[1.927, 1.31, 7.7], [10.148, 6.765, 12.026], [3.949, 4.829, 5.929], [0.362, 1.265, 5.579], [1.901, 1.433, 6.067], [4.692, 8.739, 5.444], [7.423, 9.07, 16.768], [2.369, 4.428, 6.058], [9.4, 4.236, 11.323], [0.579, 6.617, 7.502], [7.612, 8.754, 9.87], [6.301, 5.151, 12.054], [9.398, 4.539, 7.28], [5.057, 4.369, 8.129], [8.849, 8.543, 6.124], [2.846, 0.21, 5.552], [3.872, 3.753, 12.122], [0.757, 1.27, 8.816], [10.086, 7.746, 5.403], [2.122, 8.178, 5.924], [1.239, 3.896, 14.553], [7.619, 6.346, 15.234], [7.41, 8.107, 5.491], [7.438, 3.297, 8.505], [5.409, 2.636, 10.244], [5.612, 6.641, 6.738], [4.68, 7.971, 9.628], [2.195, 8.283, 10.375], [5.364, 5.053, 6.698], [10.225, 6.695, 15.086], [5.088, 2.715, 11.866], [6.166, 9.104, 7.563], [8.04, 3.655, 7.028], [1.866, 8.079, 14.635], [0.435, 2.561, 9.708], [8.84, 7.947, 9.269], [9.86, 1.13, 8.012], [4.336, 2.151, 17.062], [4.786, 1.246, 12.489], [3.967, 5.474, 15.208], [2.357, 2.89, 5.505], [8.676, 6.441, 9.846], [9.005, 5.763, 15.732], [6.804, 4.389, 6.217], [2.812, 4.943, 11.854], [1.598, 4.3, 7.514], [5.289, 6.127, 12.823], [5.981, 8.136, 6.255], [7.745, 5.864, 12.305], [1.528, 5.65, 5.304], [6.936, 9.99, 10.612], [9.491, 1.085, 6.424], [6.065, 3.818, 9.316], [8.904, 10.156, 5.973], [3.611, 9.394, 7.75], [0.962, 7.053, 5.985], [1.545, 4.042, 11.526], [10.218, 8.567, 9.75], [0.376, 5.141, 9.585], [1.185, 0.162, 9.887], [6.253, 5.032, 10.401], [9.03, 5.838, 11.328], [3.605, 7.626, 10.782], [8.875, 8.168, 7.698], [4.966, 9.235, 8.642], [0.256, 5.11, 8.018], [3.406, 6.009, 10.751], [0.302, 3.868, 10.59], [3.306, 9.262, 6.151], [0.927, 9.216, 10.524], [5.602, 10.346, 9.707], [8.444, 2.309, 6.204], [3.401, 6.068, 23.399], [3.124, 7.384, 19.524], [3.397, 0.819, 23.402], [3.406, -0.38, 19.874], [6.899, 8.508, 23.458], [6.792, 4.914, 19.877], [5.146, 0.858, 21.448], [3.237, 2.52, 15.983], [10.4, 4.697, 21.927], [5.149, 2.111, 23.032], [1.65, 7.36, 23.029], [8.687, 0.002, 15.826], [8.648, 7.361, 23.029], [10.219, 1.626, 16.13], [1.794, 5.689, 19.068], [10.291, 1.924, 19.225], [8.648, 0.861, 21.447], [1.649, 2.11, 23.03], [1.765, 9.028, 19.279], [3.4, 8.508, 23.461], [9.178, 4.142, 15.5], [1.651, 3.582, 21.641], [1.645, 0.859, 21.446], [3.4, 3.26, 23.459], [10.398, 6.065, 23.4], [8.646, 6.11, 21.445], [6.391, -0.105, 14.845], [5.121, 0.462, 19.295], [6.897, 6.067, 23.399], [10.399, 3.256, 23.453], [9.864, 9.131, 16.881], [3.402, 9.947, 21.932], [0.944, 7.801, 16.62], [6.899, 0.818, 23.402], [6.899, 4.697, 21.928], [5.236, 8.902, 18.403], [7.664, 7.434, 19.134], [8.599, 5.577, 19.172], [10.282, 2.988, 17.674], [8.649, 8.834, 21.642], [6.899, 9.947, 21.932], [10.4, 8.505, 23.453], [6.9, 3.259, 23.456], [8.302, 1.714, 19.499], [5.147, 6.108, 21.442], [4.977, 0.626, 17.08], [8.35, 0.666, 17.783], [2.095, 6.177, 17.012], [5.155, 5.832, 18.097], [5.149, 3.581, 21.642], [5.149, 7.359, 23.029], [3.943, 2.148, 18.67], [8.495, 3.572, 18.436], [8.65, 2.111, 23.03], [8.609, 9.117, 18.613], [5.55, 9.314, 16.429], [5.149, 8.832, 21.643], [3.489, 4.68, 19.805], [9.359, 0.402, 12.561], [5.13, 7.15, 19.439], [10.401, 9.946, 21.93], [1.653, 8.833, 21.643], [3.4, 4.696, 21.929], [8.649, 3.583, 21.64], [6.331, 2.235, 19.513], [9.314, 5.955, 17.321], [11.145, 7.399, 18.697], [10.287, 9.648, 19.741], [6.552, 9.345, 12.077], [10.399, 0.814, 23.402], [1.648, 6.108, 21.445], [4.613, 8.576, 14.748], [0.461, 9.46, 12.082], [7.409, 7.825, 13.672], [10.746, 7.88, 13.502], [7.1, -0.272, 19.782], [2.302, 5.964, 13.007], [6.316, 3.574, 12.553], [5.494, 3.29, 17.078], [1.528, 3.948, 17.755], [10.554, 1.919, 12.643], [3.923, 8.36, 12.261], [2.129, 9.189, 17.376], [5.233, 3.918, 19.011], [10.458, 4.965, 19.771], [2.473, 4.417, 15.951], [8.074, 0.575, 11.023], [10.165, 2.759, 14.417], [6.154, 4.894, 15.746], [8.589, 1.331, 14.183], [9.429, 9.39, 14.081], [3.72, 6.963, 13.923], [5.17, 9.978, 13.284]]}, "run_times": ["melt and quench of 2 cells with the learned potential PET-MAD, 64 runs (165 atoms): 2,189 to 5,012 s each on 4 vCPUs (AMD EPYC, Intel Xeon).", "r²SCAN relaxation, 127 runs (165 atoms): 136 to 1,533 s each on 16 vCPUs (AMD EPYC, Intel Xeon).", "HSE06 single point, 4 runs (165 atoms): 758 to 1,166 s each on 16 vCPUs (Intel Xeon)."]}